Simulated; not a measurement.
{"formula": "Sc2Co2Si2C", "space_group": "C2/m", "property": "orbital make-up of the electronic states", "method": {"name": "r²SCAN, with Löwdin's projections of the states", "program": "our DFT code", "known_error": "In our tests on 61 crystals, our DFT code and VASP agreed within 0.05 eV on a centre and 1 point on a share nine times in ten, but another choice of orbitals often changes a share by 10 to 60% of itself, and typically moves a centre by 0.1 eV, or by 0.3 for an early metal's d and 0.7 for a metal's p."}, "notes": ["Our DFT code projects the states on free atoms' orbitals, made orthogonal by Löwdin's method, and our own script averages over energy, so counts and shares are approximate.", "A shell's centre is the mean energy of the middle 80% of its filled states, over all its element's atoms, and its marks are the means around their 10% and 90% points. Its count includes its share of the bonds, so a formally empty shell has one too.", "Energies are from the Fermi level, and states are counted down to −12 eV, or −17 for Sc 3d, Si 3p and C 2p. A shell may have gaps between its marks, so its centre is a mean and needn't be a level. Weight in a distant band can pull a mark far out, and the centre too.", "Densities of states are of both spins, and are converged to about 5%, except beside narrow peaks and in dips. Those at the Fermi level are averaged over about 0.1 eV, so beside a steep edge they take in its tail.", "The rest of the states lies in shells that aren't named, such as most elements' outer s, or in no orbital, as between the atoms. Most metals' empty p shells aren't projected on, so their neighbours' counts and shares take in part of that weight.", "The d shell of Sc is wide enough to take in part of the neighbours' states, so its weight in the filled states and at the Fermi level can be too high.", "The remaining notes are on the crystal's structure and ground state.", "r²SCAN puts the magnetic metals Cr, Fe and Co too low in energy beside many of their compounds, so one that has been made can seem unstable, most of all where that element is among its competing phases."], "structure": {"cell": {"a": 10.116, "b": 3.683, "c": 6.44, "beta": 128.25}, "sites": [["Sc", "4i", 0.4364, 0, 0.7078], ["Co", "4i", 0.202, 0, 0.0923], ["Si", "4i", 0.1498, 0, 0.6901], ["C", "2a", 0, 0, 0]], "relaxed_in": "r²SCAN", "starting_structure": "a calculated one from the Alexandria database"}, "values": {"filled_shells": {"Sc 3d": {"electrons_per_atom": 1.9, "centre_eV": -2.59, "lower_mark_eV": null, "upper_mark_eV": -0.4}, "Co 3d": {"electrons_per_atom": 7.9, "centre_eV": -2.69, "lower_mark_eV": -4.9, "upper_mark_eV": -1.0}, "Si 3p": {"electrons_per_atom": 3.1, "centre_eV": -3.78, "lower_mark_eV": -6.7, "upper_mark_eV": -1.5}, "C 2p": {"electrons_per_atom": 3.3, "centre_eV": -4.59, "lower_mark_eV": -5.8, "upper_mark_eV": -2.0}}, "states_at_the_fermi_level_per_eV_per_atom": 0.56, "mean_states_per_eV_per_atom_in_ranges_from_the_fermi_level": {"−1.5 to 0 eV": 0.52, "−0.3 to 0 eV": 0.44, "0 to 0.3 eV": 0.77, "0 to 1.5 eV": 0.55}, "shares_at_the_fermi_level_percent": {"Co 3d": 43, "Sc 3d": 35, "Si 3p": 12, "C 2p": 5, "the rest": 5}, "states_at_the_fermi_level_per_eV_per_atom_of_its_element": {"Sc 3d": 0.67, "Co 3d": 0.84, "Si 3p": 0.23, "C 2p": 0.2}}, "ground_state": {"method": "r²SCAN", "program": "our DFT code", "energy_above_hull_meV_per_atom": 30, "magnetic_order": "none"}, "notes_on_the_results": {"notes": ["Part of Sc 3d lies far down, among the s bands, which pull its lower mark down to −7.6 eV, so that isn't given as a value.", "Within 1.5 eV of the Fermi level the density of states, per eV and atom and averaged over about 0.1 eV, is highest (0.95) at +0.30 eV. It stays above half of that from −0.13 to +0.68 eV. Within 1.5 eV of the Fermi level it is lowest (0.23) at the upper end of that range."]}, "run_times": {"this_property": ["Our DFT code, r²SCAN single point with density of states (7 atoms, 11×11×11 k-mesh, 21×21×21 k-mesh for the density of states): 49 s on 16 vCPUs (AMD EPYC)."]}}